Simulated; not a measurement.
{"formula": "MnS2", "space_group": "P-3m1", "property": "refractive index and optical absorption", "method": {"name": "r²SCAN+rVV10 by independent particles, moved to HSE06's gap, without excitons, local fields, phonons or spin–orbit coupling", "program": "dft", "known_error": "We have no test on magnets, and in our tests on 54 other crystals with direct gaps over 1.2 eV, it missed the refractive index measured below the gap by 3% on average."}, "notes": ["In a magnet one shift for all transitions is crude, and those within an ion's own shell, which colour many such crystals, are missing. Its magnetic order, with its orbitals, has less symmetry than the given structure, and so adds to any difference between polarisations. Domains, or warmth, would average that part out. Local fields would lower the index and the absorption most for light polarised perpendicular to its layers. In our tests on four layered semiconductors, that index less the one within the layers was 0.2 to 0.6 too high, so a large birefringence may be half the real one, and a small one many times too small or of the wrong sign.", "HSE06 can hold up moments and open a false gap in a compound that is really a metal, as many with one d electron or a mixed valence are.", "The onsets share the error of HSE06's gap. In our tests on 44 magnetic insulators of 3d metals, HSE06 missed the measured gap, mostly an edge of absorption, by 0.7 eV on average, and was usually too wide.", "The remaining notes are on the crystal's structure and ground state.", "A non-collinear magnetic order, of which none was calculated, may be lower.", "Without a U, the gap in r²SCAN+rVV10 of a compound with moments on an open d shell can be several times too narrow.", "r²SCAN+rVV10 can choose the wrong magnetic order, or give one to a crystal that really has none."], "caution": "Some of these results are doubtful; see the notes after them.", "structure": {"cell": {"a": 3.334, "c": 5.682}, "sites": [["Mn", "1a", 0, 0, 0], ["S", "2d", "1/3", "2/3", 0.2323]], "relaxed_in": "r²SCAN+rVV10", "starting_structure": "a calculated one from the Open Quantum Materials Database"}, "values": {"refractive_index_at_long_wavelengths": 3.79, "electronic_permittivity": 14.3, "refractive_index_at_589_nm": 4.12, "refractive_index_at_589_nm_by_polarisation": {"across c": 4.35, "along c": 3.63}, "birefringence_at_long_wavelengths": 0.961, "birefringence_at_589_nm": 0.75, "abbe_number": null, "onset_of_direct_absorption_at_1_per_μm_eV": 1.13, "onset_above_band_gap_eV": 0.31, "onset_of_direct_absorption_at_10_per_μm_eV": 1.43, "direct_absorption_at_589_nm_per_μm": 29, "efficiency_of_an_ideal_solar_cell_0.5_μm_thick_by_direct_absorption_percent": 21.1}, "measured": ["Measured on MnS2 (hauerite, pyrite type, Pa-3): electronic permittivity 6.139 (infrared spectrum).", "Measured on MnS2 (hauerite, Pa-3): refractive index 2.69 (single crystal, at 671 nm, lithium light).", "Measured on MnS2 (hauerite, Pa-3): refractive index 2.69 (at 671 nm)."], "ground_state": {"method": "r²SCAN+rVV10", "program": "dft", "energy_above_hull_meV_per_atom": 0, "magnetic_order": "antiferromagnetic", "kind_of_order_is_decided_in_this_method": false}, "notes_on_the_results": {"notes": ["Every transition is moved up by 0.40 eV, which makes the least direct gap 1.03 eV, as in HSE06. The band gap in HSE06 is 0.82 eV, and without phonons nothing is absorbed between the two.", "The transition across r²SCAN+rVV10's least direct gap is weak: its Kane energy 2|p|²/m is 0.03 eV, as a mean over polarisations (0.05 across c and 0.00 along c). The first transition at that point whose mean Kane energy is 1 eV or more lies 1.34 eV higher.", "Some polarisation reaches 1 per μm at 1.10 eV, and at 1.29 eV all of them do, a spread of 0.19 eV. By axis, it is first reached at 1.12 eV across c and 1.29 eV along c.", "Up to 8 eV, the mean ε₂, smoothed by 0.1 eV, has peaks of 13 at 1.8 eV and 17 at 2.6 eV.", "Light of 589 nm lies above the direct gap, so the index there is the real part of a complex one, which we haven't tested and which can change fast with the wavelength. The mean index rises by 0.0665 from 656 to 486 nm, for an Abbe number of 46.8, which doesn't count, since the crystal absorbs at or near those wavelengths.", "Sunlight (AM1.5G) offers 53.5 mA/cm² above the band gap of 0.82 eV, of which a film 500 nm thick on a mirror, with no reflection at its front, absorbs 43.4 by direct transitions. With only the radiative loss of a perfect absorber with that gap, a film's efficiency would be 21.1%.", "The order of its spins splits polarisations that the given structure makes alike, so the spread of the onsets is unsure, and the birefringence may owe something to that order.", "The remaining notes are on the crystal's structure and ground state.", "In its magnetic order, a distortion strains the crystal by up to 0.5% and shifts atoms by up to 0.02 Å, which is averaged out in the structure that is given."]}, "run_times": {"this_property": ["HSE06 single point with band energies, 2 runs (12 atoms, 36 k-points, bands at 13 k-points, spin-polarised): 50 to 53 s each on 16 vCPUs (AMD EPYC).", "PBEsol+U single point, 6 runs (12 atoms, 12 k-points, spin-polarised): 6 to 7 s each on 4 vCPUs (AMD EPYC), summing to 39 s.", "PBEsol+U search for the lowest filling of the orbitals (12 atoms, 12 k-points, spin-polarised, light settings): 11 s on 4 vCPUs (AMD EPYC).", "r²SCAN+rVV10 single point with independent-particle optics (12 atoms, 288 k-points, 118 bands, k·p interpolation between the k-points, spin-polarised): 78 s on 16 vCPUs (AMD EPYC).", "r²SCAN+rVV10 single point with independent-particle optics (12 atoms, 288 k-points, 1 k-point for the optics, 37 empty bands, spin-polarised): 32 s on 16 vCPUs (AMD EPYC).", "Together these used 60 vCPU-minutes."]}}